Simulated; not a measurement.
{"formula": "Hf3GeCN", "space_group": "P-3m1", "property": "electric field gradients and quadrupole couplings", "method": {"name": "r²SCAN", "program": "dft", "known_error": "In our tests on 74 crystals, 83 quadrupole couplings of various elements lay typically 10% from the measured ones, and within 25% four times in five, though small ones can be far off."}, "notes": ["The gradients are for atoms at rest. Vzz is the tensor's principal value of largest size. A coupling is the size of eQVzz/h, for the isotope's tabulated quadrupole moment Q (Stone, IAEA, INDC(NDS)-0833, 2021). A site's number counts its element's sites in the structure's order.", "Spin–orbit coupling is left out, which can move the gradients at and beside Hf. In our tests it moved some heavy elements' by next to nothing, and Bi's in Bi₂Se₃ by over half."], "structure": {"cell": {"a": 3.249, "c": 18.789}, "sites": [["Hf", "1a", 0, 0, 0], ["Hf", "1b", 0, 0, 0.5], ["Hf", "2d", "1/3", "2/3", 0.1369], ["Hf", "2d", "1/3", "2/3", 0.3624], ["Ge", "2c", 0, 0, 0.2487], ["C", "2d", "1/3", "2/3", 0.5735], ["N", "2d", "1/3", "2/3", 0.9321]], "relaxed_in": "r²SCAN", "starting_structure": "a calculated one from the Open Quantum Materials Database"}, "values": {"sites": {"Hf1": {"Vzz_1e21_V_per_m2": 0.82, "asymmetry": 0.0, "isotope": "177Hf", "quadrupole_coupling_size_MHz": 66.8, "highest_NQR_line_MHz": 14.3}, "Hf2": {"Vzz_1e21_V_per_m2": -0.6, "asymmetry": 0.0, "isotope": "177Hf", "quadrupole_coupling_size_MHz": 49.1, "highest_NQR_line_MHz": 10.5}, "Hf3": {"Vzz_1e21_V_per_m2": 1.51, "asymmetry": 0.0, "isotope": "177Hf", "quadrupole_coupling_size_MHz": 123, "highest_NQR_line_MHz": 26.4}, "Hf4": {"Vzz_1e21_V_per_m2": 7.26, "asymmetry": 0.0, "isotope": "177Hf", "quadrupole_coupling_size_MHz": 592, "highest_NQR_line_MHz": 127}, "Ge": {"Vzz_1e21_V_per_m2": -18.6, "asymmetry": 0.0, "isotope": "73Ge", "quadrupole_coupling_size_MHz": 88.2, "highest_NQR_line_MHz": 14.7}, "C": {"Vzz_1e21_V_per_m2": 0.46, "asymmetry": 0.0}, "N": {"Vzz_1e21_V_per_m2": -0.41, "asymmetry": 0.0, "Vzz_axis": "along c", "isotope": "14N", "quadrupole_coupling_size_MHz": 0.203, "highest_NQR_line_MHz": 0.152}}}, "ground_state": {"method": "r²SCAN", "program": "dft", "energy_above_hull_meV_per_atom": 88, "magnetic_order": "none"}, "notes_on_the_results": {"notes": ["By Löwdin's projections, N's p orbital along the axis of Vzz holds 1.42 electrons, and the two across it 1.40 each on average. These counts move charge from anions to cations, so they compare only between sites with like neighbours, and to about 0.03 electron. In our tests an imbalance of under 0.2 electron followed the gradient poorly.", "At Hf1, Hf2, Hf3, Hf4, Ge and C, a coarser mesh of k-points may change the gradient by up to a quarter, or by 0.04 × 10²¹ V/m² where it is small."]}, "run_times": {"this_property": ["r²SCAN single point with electric field gradients (12 atoms, 1,600 k-points): 23 s on 16 vCPUs (Intel Xeon).", "r²SCAN single point with electric field gradients (12 atoms, 576 k-points): 37 s on 4 vCPUs (AMD EPYC).", "r²SCAN single point (12 atoms, 576 k-points): 46 s on 4 vCPUs (AMD EPYC).", "Together these used 12 vCPU-minutes."]}}